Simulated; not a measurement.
{"formula": "CuSbAs2", "space_group": "I-42d", "property": "vacancy", "of": {"defect": "Sb vacancy", "ends_as": "As on Sb's site beside a vacancy of As", "charge": 0}, "method": {"name": "r²SCAN+rVV10 supercell, relaxed in a fixed cell", "program": "dft", "known_error": "In 25 pure metals the vacancy's energy was 0.3 eV from the measured one on average and up to 1.1 eV off; no alloy or metallic compound was checked, and of magnetic compounds only two oxides, whose O vacancies were 0.3 and 0.9 eV too high."}, "notes": ["It is in a supercell of 48 atoms that repeats every 10.8 Å.", "In the compound the chemical potential of Sb is at most its element's, and wherever it is lower, the vacancy costs less by as much.", "The values leave out spin–orbit coupling."], "caution": "Some of these results are doubtful; see the notes after them.", "structure": {"cell": {"a": 5.745, "c": 11.568}, "sites": [["Cu", "4a", 0, 0, 0], ["Sb", "4b", 0, 0, 0.5], ["As", "8d", 0.2059, 0.25, 0.125]], "relaxed_in": "r²SCAN+rVV10", "starting_structure": "a calculated one from the Alexandria database"}, "values": {"formation_energy_with_its_atom_put_in_its_element_eV": 0.55, "the_same_with_no_atom_moved_eV": 2.41, "element_as": "rhombohedral Sb (space group R-3m)", "change_of_net_moment_muB": 0.0}, "ground_state": {"method": "r²SCAN+rVV10", "program": "dft", "energy_above_hull_meV_per_atom": 67, "magnetic_order": "none"}, "notes_on_the_results": {"notes": ["Relaxing moves the nearest atoms: 4 As by 0.20 to 2.45 Å inwards. One As atom moves into the empty site and leaves its own, so the defect is an antisite beside a vacancy of As. The distances that shorten by 0.4 Å or more, to under 3.6 Å, are 1 As–As from 4.43 to 2.49 Å and 2 As–As from 4.27 to 2.50 Å.", "The defect shifts the Fermi level of so small a cell, so the energy can lie 0.5 eV above a lone defect's.", "A learned potential (PET-OMat) gave DFT its first guess. It also pushed the atoms around this vacancy to look for other minima, and the lowest that it reached in that way led DFT to the same energy as another starting structure. Also relaxed: the same site from the undistorted crystal, 1.35 eV higher (its largest move is As's 0.39 Å). That comparison is only on the relaxation's coarser k-points."]}, "run_times": {"this_property": ["The learned potential PET-OMat, relaxations of a supercell with a vacancy (47 atoms, 1 defect position): 49 s on 16 vCPUs (AMD EPYC).", "r²SCAN+rVV10 relaxation in a fixed cell, 4 runs (3×3×3 k-mesh): from 1.8 min (47 atoms, 6 steps) to 2.6 min (47 atoms, 5 steps) on 16 vCPUs (AMD EPYC), summing to 8.8 min.", "r²SCAN+rVV10 single point, 9 runs: from 36 s (8 atoms, 840 k-points) to 3.6 min (47 atoms, 140 k-points) on 16 vCPUs (AMD EPYC), summing to 17 min.", "r²SCAN+rVV10 single point (8 atoms, 162 k-points): 29 s on 4 vCPUs (AMD EPYC).", "Together these used 7.2 vCPU-hours.", "Its runs, timed or not, include those on the perfect crystal, but not any shared ones behind its element's energy."]}}